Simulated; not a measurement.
{"case": "Al in place of Si at the interface of NiSi(010) on Si(001)", "method": "The results below are calculated by density functional theory, and not measured. Each follows the name of its functional. The learned potential PET-MAD relaxed 255 starting structures. From its lowest and displacements of the best, r²SCAN in our DFT code (PAW, 500 eV, Gaussian smearing of 0.1 eV) relaxed 24 to 0.02 eV/Å on a shifted 3×3 k-mesh, and gave the listed sites' values on 6×6. The slab has a dipole correction. Its two ends are held, at the distance that PET-MAD's relaxation or else the clean cell gave, unless r²SCAN's stress across it was over 0.3 GPa and so reset that. HSE06, also in our DFT code, ran on the whole cell at r²SCAN's structures. Its value is its difference from r²SCAN on 4×4, added to r²SCAN's. Taking that on 3×3 instead moves the energies and shifts that are given by up to 0.02 eV. For 5 of HSE06's sites our DFT code warned that a state with a gap or unpaired electrons might lie lower, which wasn't pursued. Band edges are the bulk crystal's in the same functional, placed in the cell by the potential at its atoms. For the lower density, only each region's lowest site, and any undistorted rival of a distorted one, were relaxed again by r²SCAN in a wider cell, with spin where they had it and values on 3×3. The meshes leave a change of under about 0.03 eV between the densities unresolved. A site has spin only where a moment is given. Nothing has spin–orbit coupling.", "check_against_measurements": "This method failed its check against measurements: r²SCAN missed 14 segregation and partition energies at silicides and germanides by 0.46 eV (root mean square), against 0.28 eV for guessing zero, though nearly all of those rest on one study each and about half weren't at equilibrium. Its shifts at the lowest site missed 22 measured changes in the effective barrier, mostly at unknown densities of dopant, by 0.26 eV, against 0.29 eV for guessing no change, and had the right sign for only 11 of the 15 that were 0.1 eV or more. No measurement tested the segregation energy from the semiconductor's interior, which site is lowest, the barriers themselves, or any value in HSE06 or at the lower density.", "numerical_checks": "In 24 cases at contacts, r²SCAN single points in VASP came within 0.08 eV of our DFT code's for one segregation energy each and any shift, and a finer k-mesh moved those by up to 0.04 eV. A longer search found no lower site for that energy but for a form of Se in Si that only a dense sheet can take. A slab thinner by a fifth moved four dopants' energies at one contact by up to 0.07 eV from the semiconductor's interior and 0.13 eV from the metal's.", "limits": "This is one ordered interface at 0 K, with one dopant atom in each cell. It has no steps, dislocations, vacancies, clusters or second phases, which can dominate a real sample, and nothing tests whether so much of the dopant would dissolve.", "interface": "Calculated figures here are r²SCAN's, unless another method is named. NiSi (MnP type, space group Pnma, with a = 5.11, b = 3.35 and c = 5.57 Å before straining) is laid with its (010) face on Si(001), and its [0 0 1] direction along the semiconductor's [1 0 0]. The semiconductor has r²SCAN's own lattice, and the contact is strained to fit it, by −2.2% along that direction and +6.6% across it. This orientation was picked because it fits a small cell, and needn't be the one in which a real film grows. The Si ends in a plane of 4 Si. The next plane has 2 Si, and the one over it 4 Ni and 4 Si. At the interface, 2 Si lie off the contact's own sites, and are counted with it. The bonds from the semiconductor to the contact, up to 1.2 times the sum of the covalent radii, are 6 Si–Ni of 2.38 to 2.42 Å and 4 Si–Si of 2.37 to 2.39 Å. The slab has 29 Å of the semiconductor under 16 Å of the contact. The contact's far face is held on the strained crystal's sites, and is bare. Hydrogen closes every bond of the semiconductor's far face. The learned potential PET-MAD searched over where each crystal ends and how the two lie, with single atoms of Ni and Si added or removed, and r²SCAN relaxed 10 of its lowest structures. The lowest of those was taken. Short anneals with that potential then found no lower arrangement of the same atoms. The search may have missed a lower structure, and kept only abrupt ones, so any mixing or further reaction of the two crystals is left out. The structure wasn't compared with a measured one.", "definitions": "The segregation energy is that of the cell with Al on the lowest site found at the interface, less that with it on the lowest found in one side's interior, both in place of Si. It is negative where the dopant prefers the interface, which reaches from about 3.8 Å under the boundary to 4.1 Å over it. The boundary is the height at which Si, below, meets NiSi. The energies in sites count from that lowest site at the interface. Every cell is neutral and has one dopant, so in an interior too the dopants form a sheet. Its carriers can pass to the other side, 1 to 2 nm away, so that reference isn't a bulk crystal's at a set Fermi level. The shift is the doped cell's barrier for electrons less the clean cell's, from the electrostatic potential at the deep atoms of each side, so that it includes any band bending in the first 1 to 2 nm. The barrier for holes changes by as much the other way. A barrier lies between the Fermi level and a band edge of bulk Si, and is negative where the Fermi level is in that band. Al was also tried in place of Ni or as an interstitial, with DFT only where the potential put that near the lowest. Sites that replace different atoms are compared at the chemical potentials that the crystals Si and NiSi set.", "warnings": ["Some of these results are doubtful; see the notes after them."], "dopant_density_in_1e14_per_cm2": 1.69, "segregation_energy_eV": {"from the interior of Si": {"r2SCAN": -1.54, "HSE06": -1.78}, "from the interior of NiSi": {"r2SCAN": -0.17, "HSE06": -0.2}}, "electron_barrier_shift_eV": {"r2SCAN": 0.01, "HSE06": 0.02}, "lowest_site_at_the_interface": {"relaxed_in": "r2SCAN", "place": "the third atomic layer of NiSi", "sort": "in place of Si", "height_over_the_boundary_A": 3.2, "neighbours": "6 Ni at 2.40 to 2.55 Å and 1 Si at 2.57 Å", "replaces_atom": 93}, "partition_energy_eV": {"inside NiSi less inside Si": {"r2SCAN": -1.37, "HSE06": -1.59}}, "barriers_eV": {"r2SCAN": {"clean": {"for electrons": 0.51, "for holes": 0.27}, "doped": {"for electrons": 0.52, "for holes": 0.26}}, "HSE06": {"clean": {"for electrons": 0.69, "for holes": 0.46}, "doped": {"for electrons": 0.71, "for holes": 0.44}}}, "at_a_lower_density_in_r2SCAN": {"dopant_density_in_1e14_per_cm2": 0.84, "segregation_energy_eV": {"from the interior of Si": -1.5, "from the interior of NiSi": -0.15}, "electron_barrier_shift_eV": 0.01, "neighbours_at_the_interface": "6 Ni at 2.40 to 2.53 Å and 1 Si at 2.58 Å"}, "sites": [{"relaxed_in": "r2SCAN", "place": "the interior of Si", "sort": "in place of Si", "height_over_the_boundary_A": -15.3, "neighbours": "4 Si at 2.42 Å", "replaces_atom": 43, "counts_as_the_interface": false, "energy_eV": {"r2SCAN": 1.54, "HSE06": 1.78}, "raises_the_upper_ends_levels_against_the_lowers_by_eV": {"r2SCAN": -0.29}}, {"relaxed_in": "r2SCAN", "place": "the seventh atomic layer of Si", "sort": "in place of Si", "height_over_the_boundary_A": -8.5, "neighbours": "4 Si at 2.42 Å", "replaces_atom": 57, "counts_as_the_interface": false, "energy_eV": {"r2SCAN": 1.5}, "raises_the_upper_ends_levels_against_the_lowers_by_eV": {"r2SCAN": -0.25}}, {"relaxed_in": "r2SCAN", "place": "the third atomic layer of Si", "sort": "in place of Si", "height_over_the_boundary_A": -3.0, "neighbours": "4 Si at 2.41 to 2.45 Å", "replaces_atom": 84, "counts_as_the_interface": true, "energy_eV": {"r2SCAN": 1.17, "HSE06": 1.3}, "electron_barrier_shift_eV": {"r2SCAN": 0.26, "HSE06": 0.4}}, {"relaxed_in": "r2SCAN", "place": "the first atomic layer of Si", "sort": "in place of Si", "height_over_the_boundary_A": -0.3, "neighbours": "1 Ni at 2.45 Å and 4 Si at 2.46 to 2.78 Å", "replaces_atom": 81, "counts_as_the_interface": true, "energy_eV": {"r2SCAN": 0.4}, "electron_barrier_shift_eV": {"r2SCAN": 0.11}}, {"relaxed_in": "r2SCAN", "place": "the second atomic layer of NiSi", "sort": "in place of Si", "height_over_the_boundary_A": 1.7, "neighbours": "4 Ni at 2.33 to 2.54 Å and 2 Si at 2.45 to 2.57 Å", "replaces_atom": 91, "counts_as_the_interface": true, "energy_eV": {"r2SCAN": 0.05, "HSE06": 0.05}, "electron_barrier_shift_eV": {"r2SCAN": 0.01, "HSE06": 0.01}}, {"relaxed_in": "r2SCAN", "place": "the third atomic layer of NiSi", "sort": "in place of Si", "height_over_the_boundary_A": 3.2, "neighbours": "6 Ni at 2.37 to 2.58 Å and 1 Si at 2.68 Å", "replaces_atom": 92, "counts_as_the_interface": true, "energy_eV": {"r2SCAN": 0.15}, "electron_barrier_shift_eV": {"r2SCAN": 0.04}}, {"relaxed_in": "r2SCAN", "place": "the third atomic layer of NiSi", "sort": "in place of Si", "height_over_the_boundary_A": 3.2, "neighbours": "6 Ni at 2.40 to 2.55 Å and 1 Si at 2.57 Å", "replaces_atom": 93, "counts_as_the_interface": true, "energy_eV": {"r2SCAN": 0.0, "HSE06": 0.0}, "electron_barrier_shift_eV": {"r2SCAN": 0.01, "HSE06": 0.02}}, {"relaxed_in": "r2SCAN", "place": "the interior of NiSi", "sort": "in place of Si", "height_over_the_boundary_A": 8.1, "neighbours": "6 Ni at 2.40 to 2.48 Å and 2 Si at 2.71 to 2.72 Å", "replaces_atom": 138, "counts_as_the_interface": false, "energy_eV": {"r2SCAN": 0.17, "HSE06": 0.2}}, {"relaxed_in": "r2SCAN", "place": "the interior of NiSi", "sort": "in place of Si", "height_over_the_boundary_A": 9.7, "neighbours": "6 Ni at 2.38 to 2.49 Å", "replaces_atom": 136, "counts_as_the_interface": false, "energy_eV": {"r2SCAN": 0.22}}], "change_in_an_electrons_potential_energy": {"about": "In r²SCAN, with the dopant on that lowest site: the median over the other atoms in slices of 4 Å, against the deep atoms of Si.", "height_over_the_boundary_A": [-29, -26, -22, -18, -14, -10, -6, -2, 2, 6, 10, 14, 16], "eV": [0.0, 0.0, 0.0, 0.0, 0.0, 0.0, 0.0, 0.01, 0.01, 0.01, -0.01, -0.02, -0.02]}, "structures": {"about": "Cartesian positions in Å, both relaxed in r²SCAN. The doped one has the lowest site at the interface, and began from PET-MAD's relaxed structure. Atoms count from 1.", "cell": [[7.6993, 0.0, 0.0], [0.0, 7.6993, 0.0], [0.0, 0.0, 59.3897]], "boundary_z": 36.74, "held_atoms": [1, 2, 9, 10, 17, 18, 25, 26, 33, 34, 35, 36, 37, 38, 39, 40, 147, 148, 149, 150, 151, 152, 153, 154, 171, 172, 173, 174, 175, 176, 177, 178], "clean": ["Si 3.556 3.858 7.799", "Si 3.904 5.784 9.083", "Si 5.825 1.932 10.444", "Si 5.786 3.856 11.804", "Si 0.011 0.006 13.166", "Si 0.012 1.930 14.528", "Si 1.937 5.778 15.891", "Si 1.935 0.003 17.253", "Si 3.557 0.009 7.796", "Si 3.905 1.933 9.083", "Si 5.825 5.782 10.444", "Si 5.786 0.007 11.805", "Si 0.011 3.855 13.166", "Si 0.012 5.779 14.528", "Si 1.937 1.929 15.890", "Si 1.935 3.853 17.253", "Si 7.407 3.858 7.796", "Si 0.055 5.782 9.083", "Si 1.975 1.932 10.444", "Si 1.937 3.856 11.805", "Si 3.861 0.006 13.166", "Si 3.862 1.930 14.528", "Si 5.786 5.778 15.890", "Si 5.784 0.003 17.253", "Si 7.406 0.008 7.799", "Si 0.055 1.934 9.083", "Si 1.975 5.782 10.444", "Si 1.936 0.007 11.805", "Si 3.861 3.855 13.166", "Si 3.862 5.780 14.528", "Si 5.786 1.929 15.891", "Si 5.784 3.853 17.253", "H 2.082 3.857 7.602", "H 4.118 3.859 6.424", "H 2.084 0.009 7.591", "H 4.127 0.008 6.425", "H 0.279 3.859 6.425", "H 5.935 3.858 7.588", "H 5.932 0.008 7.600", "H 0.270 0.008 6.425", "Si 3.859 3.852 18.615", "Si 3.857 5.776 19.977", "Si 5.782 1.925 21.340", "Si 5.781 3.850 22.701", "Si 0.006 -0.002 24.063", "Si 0.001 1.922 25.426", "Si 1.928 5.769 26.794", "Si 1.928 0.003 28.147", "Si 3.855 3.844 29.509", "Si 3.859 0.002 18.615", "Si 3.858 1.926 19.977", "Si 5.782 5.775 21.338", "Si 5.780 -0.001 22.702", "Si 0.005 3.848 24.064", "Si 0.007 5.772 25.425", "Si 1.929 1.922 26.781", "Si 1.926 3.838 28.152", "Si 3.848 -0.007 29.513", "Si 0.009 3.852 18.615", "Si 0.008 5.776 19.977", "Si 1.932 1.925 21.338", "Si 1.931 3.848 22.702", "Si 3.855 -0.002 24.064", "Si 3.857 1.923 25.425", "Si 5.779 5.772 26.781", "Si 5.776 7.688 28.152", "Si -0.002 3.842 29.513", "Si 0.010 0.002 18.615", "Si 0.008 1.926 19.977", "Si 1.932 5.774 21.340", "Si 1.931 0.001 22.701", "Si 3.856 3.848 24.063", "Si 3.851 5.772 25.426", "Si 5.778 1.919 26.794", "Si 5.778 3.852 28.147", "Si 0.005 -0.005 29.509", "Si 3.829 5.765 30.875", "Si 5.771 1.904 32.279", "Si 5.777 3.892 33.576", "Si 0.016 0.007 34.948", "Si 7.343 1.905 36.366", "Si 3.870 1.921 30.871", "Si 5.776 5.771 32.189", "Si 5.762 7.633 33.616", "Si 7.671 3.826 34.983", "Si 0.278 5.784 36.328", "Ni 5.711 1.511 38.063", "Ni 5.641 5.404 40.013", "Ni 7.067 2.993 39.952", "Ni 7.149 6.713 38.418", "Si 4.907 7.123 38.496", "Si 7.265 0.743 39.878", "Si 0.269 5.192 39.936", "Si 5.413 3.681 38.493", "Ni 5.702 1.501 41.604", "Ni 5.645 5.414 43.167", "Ni 7.077 2.988 43.218", "Ni 7.123 6.811 41.546", "Si 4.842 7.041 41.595", "Si 7.313 0.703 43.198", "Si 0.212 5.178 43.202", "Si 5.453 3.766 41.587", "Si 5.757 5.413 37.058", "Si 7.679 1.916 30.875", "Si 1.922 5.754 32.279", "Si 1.927 0.042 33.577", "Si 3.866 3.857 34.947", "Si 3.494 5.755 36.365", "Si 0.021 5.770 30.871", "Si 1.927 1.921 32.189", "Si 1.912 3.784 33.616", "Si 3.821 7.676 34.983", "Si 4.127 1.934 36.328", "Ni 1.861 5.361 38.063", "Ni 1.791 1.555 40.013", "Ni 3.217 6.843 39.952", "Ni 3.299 2.863 38.418", "Si 1.058 3.274 38.496", "Si 3.416 4.592 39.878", "Si 4.119 1.342 39.936", "Si 1.563 7.531 38.493", "Ni 1.852 5.351 41.604", "Ni 1.795 1.564 43.167", "Ni 3.227 6.838 43.218", "Ni 3.274 2.961 41.546", "Si 0.992 3.191 41.595", "Si 3.464 4.552 43.198", "Si 4.061 1.329 43.202", "Si 1.604 7.615 41.587", "Si 1.907 1.563 37.058", "Ni 1.836 5.368 44.813", "Ni 1.794 1.559 46.457", "Ni 3.224 6.838 46.417", "Ni 3.272 2.939 44.824", "Si 1.011 3.174 44.820", "Si 3.465 4.565 46.432", "Si 4.068 1.321 46.430", "Si 1.603 7.654 44.816", "Ni 1.843 5.353 48.039", "Ni 1.795 1.554 49.633", "Ni 3.222 6.834 49.646", "Ni 3.274 2.944 48.051", "Si 0.991 3.185 48.040", "Si 3.461 4.565 49.681", "Si 4.069 1.315 49.676", "Si 1.602 7.620 48.042", "Ni 1.846 5.352 51.273", "Ni 1.801 1.547 52.890", "Ni 3.231 6.826 52.890", "Ni 3.276 2.932 51.273", "Si 1.002 3.167 51.273", "Si 3.466 4.553 52.890", "Si 4.075 1.312 52.890", "Si 1.611 7.626 51.273", "Ni 5.685 1.518 44.813", "Ni 5.644 5.409 46.457", "Ni 7.074 2.988 46.417", "Ni 7.122 6.789 44.824", "Si 4.860 7.024 44.820", "Si 7.315 0.715 46.432", "Si 0.219 5.170 46.430", "Si 5.453 3.804 44.816", "Ni 5.693 1.503 48.039", "Ni 5.645 5.404 49.633", "Ni 7.072 2.984 49.646", "Ni 7.124 6.794 48.051", "Si 4.840 7.035 48.040", "Si 7.311 0.716 49.681", "Si 0.220 5.164 49.676", "Si 5.452 3.770 48.042", "Ni 5.695 1.502 51.273", "Ni 5.651 5.397 52.890", "Ni 7.080 2.977 52.890", "Ni 7.125 6.782 51.273", "Si 4.851 7.017 51.273", "Si 7.315 0.703 52.890", "Si 0.225 5.162 52.890", "Si 5.460 3.776 51.273"], "doped": ["Si 3.556 3.858 7.772", "Si 3.904 5.784 9.056", "Si 5.825 1.930 10.417", "Si 5.786 3.854 11.778", "Si 0.011 0.002 13.140", "Si 0.012 1.926 14.502", "Si 1.936 5.773 15.865", "Si 1.935 -0.002 17.227", "Si 3.557 0.009 7.769", "Si 3.905 1.933 9.056", "Si 5.824 5.780 10.417", "Si 5.786 0.004 11.778", "Si 0.011 3.852 13.140", "Si 0.012 5.775 14.502", "Si 1.936 1.923 15.865", "Si 1.935 3.847 17.227", "Si 7.407 3.858 7.769", "Si 0.055 5.782 9.056", "Si 1.975 1.930 10.417", "Si 1.936 3.854 11.778", "Si 3.861 0.002 13.140", "Si 3.862 1.926 14.502", "Si 5.786 5.773 15.865", "Si 5.784 -0.003 17.228", "Si 7.406 0.008 7.772", "Si 0.055 1.934 9.056", "Si 1.975 5.780 10.417", "Si 1.936 0.005 11.778", "Si 3.861 3.852 13.140", "Si 3.861 5.776 14.502", "Si 5.786 1.923 15.865", "Si 5.784 3.847 17.227", "H 2.082 3.857 7.575", "H 4.118 3.859 6.397", "H 2.084 0.009 7.563", "H 4.127 0.008 6.398", "H 0.279 3.859 6.398", "H 5.935 3.858 7.561", "H 5.932 0.008 7.573", "H 0.270 0.008 6.397", "Si 3.859 3.844 18.590", "Si 3.857 5.768 19.953", "Si 5.782 1.916 21.316", "Si 5.780 3.841 22.678", "Si 0.006 -0.012 24.041", "Si 0.000 1.911 25.405", "Si 1.929 5.757 26.771", "Si 1.928 -0.011 28.125", "Si 3.854 3.831 29.490", "Si 3.859 -0.005 18.590", "Si 3.858 1.919 19.953", "Si 5.782 5.766 21.314", "Si 5.780 -0.011 22.678", "Si 0.004 3.837 24.042", "Si 0.006 5.762 25.404", "Si 1.929 1.909 26.760", "Si 1.927 3.825 28.129", "Si 3.845 -0.021 29.498", "Si 0.009 3.844 18.590", "Si 0.008 5.768 19.952", "Si 1.932 1.916 21.314", "Si 1.930 3.839 22.679", "Si 3.855 -0.013 24.040", "Si 3.856 1.911 25.403", "Si 5.777 5.761 26.760", "Si 5.773 7.675 28.134", "Si -0.001 3.830 29.489", "Si 0.009 -0.005 18.590", "Si 0.007 1.919 19.952", "Si 1.932 5.765 21.316", "Si 1.930 -0.009 22.677", "Si 3.855 3.837 24.040", "Si 3.851 5.761 25.402", "Si 5.776 1.907 26.773", "Si 5.777 3.841 28.125", "Si 0.005 -0.021 29.487", "Si 3.826 5.749 30.860", "Si 5.780 1.888 32.254", "Si 5.775 3.868 33.557", "Si 0.022 -0.009 34.933", "Si 7.324 1.871 36.370", "Si 3.870 1.910 30.855", "Si 5.776 5.752 32.171", "Si 5.775 7.619 33.591", "Si 7.651 3.804 34.990", "Si 0.304 5.774 36.323", "Ni 5.665 1.499 38.054", "Ni 5.570 5.473 39.989", "Ni 7.094 2.935 39.958", "Ni 7.065 6.809 38.308", "Si 4.818 7.115 38.446", "Si 7.242 0.689 39.892", "Al 0.302 5.299 39.925", "Si 5.448 3.676 38.537", "Ni 5.675 1.511 41.609", "Ni 5.635 5.413 43.168", "Ni 7.072 2.998 43.206", "Ni 7.063 6.852 41.611", "Si 4.802 7.053 41.595", "Si 7.304 0.730 43.219", "Si 0.196 5.183 43.170", "Si 5.485 3.791 41.538", "Si 5.770 5.385 37.069", "Si 7.682 1.902 30.848", "Si 1.916 5.739 32.264", "Si 1.929 0.030 33.556", "Si 3.862 3.822 34.919", "Si 3.543 5.738 36.309", "Si 0.019 5.755 30.851", "Si 1.923 1.912 32.173", "Si 1.895 3.771 33.610", "Si 3.834 7.666 34.947", "Si 4.099 1.908 36.313", "Ni 1.940 5.333 37.974", "Ni 1.784 1.524 39.987", "Ni 3.161 6.832 39.961", "Ni 3.320 2.863 38.411", "Si 1.078 3.293 38.513", "Si 3.384 4.587 39.878", "Si 4.102 1.335 39.934", "Si 1.521 7.475 38.467", "Ni 1.921 5.328 41.698", "Ni 1.788 1.568 43.162", "Ni 3.232 6.851 43.243", "Ni 3.292 2.952 41.545", "Si 1.012 3.192 41.579", "Si 3.494 4.535 43.222", "Si 4.052 1.336 43.214", "Si 1.568 7.589 41.592", "Si 1.888 1.561 37.098", "Ni 1.826 5.369 44.775", "Ni 1.789 1.561 46.464", "Ni 3.218 6.840 46.411", "Ni 3.267 2.935 44.842", "Si 1.003 3.174 44.816", "Si 3.458 4.575 46.429", "Si 4.066 1.320 46.435", "Si 1.599 7.663 44.815", "Ni 1.842 5.355 48.045", "Ni 1.795 1.554 49.630", "Ni 3.223 6.835 49.649", "Ni 3.273 2.948 48.045", "Si 0.990 3.191 48.042", "Si 3.460 4.564 49.681", "Si 4.068 1.316 49.677", "Si 1.601 7.619 48.043", "Ni 1.846 5.352 51.273", "Ni 1.801 1.547 52.890", "Ni 3.231 6.826 52.890", "Ni 3.276 2.932 51.273", "Si 1.002 3.167 51.273", "Si 3.466 4.553 52.890", "Si 4.075 1.312 52.890", "Si 1.611 7.626 51.273", "Ni 5.684 1.527 44.817", "Ni 5.648 5.408 46.458", "Ni 7.073 2.991 46.424", "Ni 7.122 6.792 44.819", "Si 4.864 7.031 44.830", "Si 7.312 0.717 46.432", "Si 0.227 5.172 46.418", "Si 5.456 3.807 44.819", "Ni 5.692 1.502 48.043", "Ni 5.642 5.405 49.633", "Ni 7.072 2.984 49.647", "Ni 7.124 6.792 48.049", "Si 4.838 7.033 48.037", "Si 7.311 0.713 49.680", "Si 0.217 5.165 49.679", "Si 5.451 3.772 48.044", "Ni 5.695 1.502 51.273", "Ni 5.651 5.397 52.890", "Ni 7.080 2.977 52.890", "Ni 7.125 6.782 51.273", "Si 4.851 7.017 51.273", "Si 7.315 0.703 52.890", "Si 0.225 5.162 52.890", "Si 5.460 3.776 51.273"]}, "notes_on_the_results": {"warnings": ["On some of the other sites r²SCAN's Fermi level reaches a band edge, which limits their shifts."]}, "run_times": ["r²SCAN relaxation in our DFT code, 37 runs (178 to 356 atoms): 178 to 729 s each on 16 vCPUs (AMD EPYC, Intel Xeon).", "search of the dopant's sites with the learned potential PET-MAD (178 atoms): 567 s on 16 vCPUs (Intel Xeon).", "r²SCAN single point in our DFT code, 27 runs (2 to 178 atoms): 3 to 774 s each on 16 vCPUs (AMD EPYC).", "HSE06 single point in our DFT code, 6 runs (178 atoms): 418 to 2,149 s each on 60 vCPUs (AMD EPYC, Intel Xeon).", "HSE06 single point in our DFT code, 6 runs (178 atoms): 405 to 507 s each on 32 vCPUs (AMD EPYC).", "r²SCAN single point in our DFT code, 4 runs (356 atoms): 265 to 361 s each on 32 vCPUs (AMD EPYC).", "r²SCAN band edges of a bulk crystal in our DFT code, 2 runs (2 atoms): 5 s each on 16 vCPUs (AMD EPYC).", "HSE06 band edges of a bulk crystal in our DFT code (2 atoms): 7 s on 16 vCPUs (AMD EPYC)."]}